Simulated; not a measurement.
{"formula": "Pd9InSb2", "space_group": "P4/mmm", "property": "relaxed structure and formation energy", "method": {"name": "r²SCAN", "program": "dft", "known_error": "On alloys and other crystals with few anions or none in our tests, it missed measured formation enthalpies by 0.05 eV per atom and volumes by 1.5% on average. Its competing phases and elements may have used any of our builds. Put on one zero, their energies agreed within 0.13 meV per atom in nine of ten, but about one magnetic run in fifty ended in another state."}, "notes": ["A learned potential took the relaxation's first steps, and DFT finished it. No distortion of lower symmetry was looked for, except any that an order of spins or orbitals brings, so the crystal may be unstable against one.", "The values with spin–orbit coupling rest on a further run, with no atom moved. All the others leave it out.", "The hull is built from a list of measured and predicted phases of these elements, in the same method. Most of those were relaxed by a learned potential and then loosely by DFT, which in a few left the potential's cell as it was.", "In our tests the cohesive energies of 22 transition metals missed by 0.4 eV per atom on average, and a compound carries its elements' errors in proportion.", "The states at the Fermi level are averaged over about 0.1 eV.", "A label such as Pd1 counts that element's sites, in the structure's order.", "The formation energy is relative to fcc Pd (ferromagnetic in r²SCAN, unlike the real metal; the moments lower that metal by about 10 meV per Pd atom), tetragonal In and rhombohedral Sb.", "Our list of phases has no other structure of this formula, so none was compared."], "values": {"formation_energy_eV_per_atom": -0.431, "energy_above_hull_meV_per_atom": 21, "cohesive_energy_eV_per_atom": 4.13, "band_gap_eV": 0.0, "states_at_fermi_level_per_eV_per_atom": 0.33, "unenhanced_sommerfeld_coefficient_mJ_per_K2_per_mol_of_atoms": 0.78, "density_g_per_cm3": 11.29, "volume_Å3_per_atom": 16.13, "magnetic_order": "none", "formation_energy_with_spin_orbit_eV_per_atom": -0.425, "band_gap_with_spin_orbit_eV": 0.0, "states_at_fermi_level_with_spin_orbit_per_eV_per_atom": 0.34, "dimensions_of_bonding": 3, "is_polar": false, "nearest_neighbours_Å": {"Pd–Sb": 2.79, "Pd–Pd": 2.81, "Pd–In": 2.84}, "neighbours": {"Pd1": "4 In at 2.84 Å and 8 Pd at 2.85 Å [cuboctahedron]", "Pd2": "8 Pd (4 at 2.81 and 4 at 2.84 Å) and 4 Sb at 2.87 Å [cuboctahedron]", "Pd3": "8 Pd (4 at 2.81 and 4 at 2.85 Å) and 4 Sb at 2.84 Å [cuboctahedron]", "Pd4": "2 Sb at 2.79 Å, 8 Pd (4 at 2.84 and 4 at 2.85 Å) and 2 In at 2.85 Å [cuboctahedron]", "In": "12 Pd (4 at 2.84 and 8 at 2.85 Å) [cuboctahedron]", "Sb": "12 Pd (4 at 2.79, 4 at 2.84 and 4 at 2.87 Å) [cuboctahedron]"}, "shortest_distances_of_other_pairs_Å": {"In–Sb": 3.95}, "lowest_mixture_of_other_formulas": [{"formula": "Pd20Sb7", "space_group": "R-3", "share_of_atoms": 0.6, "formation_energy_eV_per_atom": -0.439, "structure_is_from": "the Materials Project"}, {"formula": "Pd3In", "space_group": "I4/mmm", "share_of_atoms": 0.333, "formation_energy_eV_per_atom": -0.503, "structure_is_from": "the Materials Project"}, {"formula": "Pd5Sb", "space_group": "C2/m", "share_of_atoms": 0.067, "formation_energy_eV_per_atom": -0.315, "structure_is_by_analogy": true}], "energy_above_that_mixture_meV_per_atom": 21}, "structure": {"cell": {"a": 4.015, "c": 12.008}, "sites": [["Pd", "1a", 0, 0, 0], ["Pd", "2e", 0, 0.5, 0.5], ["Pd", "2g", 0, 0, 0.3361], ["Pd", "4i", 0, 0.5, 0.168], ["In", "1c", 0.5, 0.5, 0], ["Sb", "2h", 0.5, 0.5, 0.329]], "relaxed_in": "r²SCAN", "before_relaxation": {"source": "a calculated one from the Alexandria database", "space_group": "P4/mmm", "cell": {"a": 4.047, "c": 12.129}, "sites": [["Pd", "1a", 0, 0, 0], ["Pd", "2e", 0, 0.5, 0.5], ["Pd", "2g", 0, 0, 0.3361], ["Pd", "4i", 0, 0.5, 0.1683], ["In", "1c", 0.5, 0.5, 0], ["Sb", "2h", 0.5, 0.5, 0.3289]]}}, "notes_on_the_results": {"notes": ["The relaxed crystal is itself among the listed phases, one from Alexandria.", "No lower state came from starting with parallel spins."]}, "run_times": {"relaxation_and_ground_state": ["The learned potential PET-MAD, first guess at the structure, which DFT may not use (12 atoms): 16 s on 4 vCPUs (AMD EPYC).", "r²SCAN single point, 5 runs (12 atoms): from 10 s (144 k-points, light settings) to 23 s (432 k-points) on 4 vCPUs (AMD EPYC), summing to 89 s.", "r²SCAN relaxation (12 atoms, 243 k-points, 5 steps): 7 s on 16 vCPUs (AMD EPYC).", "r²SCAN single point with band energies (12 atoms, 256 k-points, bands at 115 k-points): 11 s on 16 vCPUs (AMD EPYC).", "r²SCAN single point with density of states (12 atoms, 147 k-points, 1,176-point k-mesh for the density of states): 13 s on 16 vCPUs (AMD EPYC).", "r²SCAN+SOC single point with density of states (12 atoms, 147 k-points, 1,176-point k-mesh for the density of states): 43 s on 16 vCPUs (AMD EPYC).", "Together these used 27 vCPU-minutes."]}}